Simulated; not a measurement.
{"material": "amorphous Mg₀.₇Hf₀.₃O₁.₃ on monolayer MoS₂", "family": "amorphous insulators on monolayer channels", "design": {"channel": "MoS2", "host": "Mg", "guest": "Hf", "share": 0.3, "nitrogen": 0}, "what": "one periodic stack of amorphous Mg₀.₇Hf₀.₃O₁.₃ and monolayer MoS₂, with two interfaces", "formula": "Hf17Mg39Mo12H8O77S24", "method": "A stack is periodic, with one perfect trigonal prismatic sheet of 12 formula units between the two faces of a film of the insulator. The film was melted and quenched alone by the learned potential PET-MAD, with every mass set to 25 u, and four hydrogens on each face, which extra anions balance (two H₂O in an oxide). Restraints kept it within 21 Å, the anions apart, and each hydrogen on an anion near its face. That potential, with D3's dispersion, laid the sheet on the film and set the stack's height. Then r²SCAN+rVV10 relaxed its atoms for up to about eight steps at Γ, and r²SCAN at one other k-point lined up the sheet and the film's middle by the potentials at their atoms. The insulator's edges are medians over 6 cells of the glass alone, which PET-MAD quenched and r²SCAN relaxed. They are from PBE0 with 1/ε∞ of exact exchange, in one snapshot of PET-MAD's zero-point and 300 K vibrations. The sheet is cut from the 2H crystal, as r²SCAN+rVV10 relaxes that. Its edges are the free sheet's in HSE06, each moved as spin–orbit coupling moves r²SCAN's. The code is our DFT code, but for the crystal, the spin–orbit shifts and the glass's ε∞, which are VASP's.", "check_against_measurements": {"summary": "This method failed its check, against 20 barriers for holes by photoemission on MoS₂ and WS₂ of one or more layers. A change of insulator was 1.31 eV off (root mean square), where 0.5 was allowed and predicting no change gives 1.28. The values were 1.0 eV off, and the worst, one each of TiO₂ and ZnO, 2.5 eV. Three changes of channel on silica were 0.95 eV off, against 0.57. Six conduction edges by internal photoemission were from 0.4 eV too low to 1.4 eV too high. These figures are from before hydrogen was tethered to the anions in the melt. The channel's gap, which the barrier for electrons subtracts, is unchecked, as are the density, the permittivity and the bonds.", "properties": {}}, "caveats": ["The barriers rest on the dipoles of the film's faces, which the potential and the assumed amount of hydrogen set, and the standard errors leave that out. The potential feels no long-range field, and nothing keeps a film unpolarised. So a stack's barriers are for the film's middle, between faces whose own can differ by 2 eV. An insulator that is grown on a sheet may meet it quite differently, and its screening of the sheet's gap isn't included.", "A stack has a gap if r²SCAN gives it over 0.3 eV at its one k-point. The others are averaged in, and the mean is unsound if they are the majority.", "By our own rule, a cell is partly crystallised if its cations' strongest Bragg peak is over half a perfect crystal's. Glassy ones have 0.15 to 0.4 of it, and some lie between.", "The hybrid's gaps of these glasses can miss those of real films by about 2 eV either way. Silica's is 9.9 eV against a measured 8.9 (Afanas'ev and Stesmans, 2000).", "The quick quench leaves defects in some films, such as molecules of water, or silicon with under four anions."], "this_stack": {"electron_barrier_ev": 3.143, "hole_barrier_ev": 0.771, "r2scan_gap_at_one_k_point_ev": 1.376}, "mean_of_all_stacks": {"electron_barrier_ev": 3.022, "hole_barrier_ev": 0.886, "percent_with_a_gap": 100.0}, "partly_crystallised": false, "strongest_bragg_peak_of_the_cations": 0.294, "closest_pair_across_without_hydrogen": {"atoms": "S–O", "angstrom": 2.88}, "hydrogens_on_no_anion": 0, "oxygens_with_two_or_more_hydrogens": 0, "quench_ps": 14.7, "structure_from_learned_potential": {"lattice_angstrom": [[11.0, 0.0, 0.0], [-5.5, 9.526, 0.0], [0.0, 0.0, 24.689]], "sites_fractional": [["Mo", 0.1828, 0.6739, 0.0561], ["S", 0.8497, 0.3409, 0.9929], ["S", 0.8489, 0.3404, 0.1188], ["Mo", 0.3505, 0.0082, 0.0563], ["S", 0.0149, 0.6739, 0.9938], ["S", 0.0166, 0.6737, 0.1193], ["Mo", 0.1836, 0.1743, 0.0558], ["S", 0.8509, 0.8409, 0.9931], ["S", 0.85, 0.8406, 0.119], ["Mo", 0.351, 0.5065, 0.0552], ["S", 0.0165, 0.1733, 0.993], ["S", 0.017, 0.1736, 0.1188], ["Mo", 0.5184, 0.8418, 0.0554], ["S", 0.183, 0.5057, 0.9932], ["S", 0.1844, 0.5076, 0.1179], ["Mo", 0.5171, 0.3406, 0.0561], ["S", 0.1832, 0.0071, 0.9933], ["S", 0.1833, 0.0085, 0.1189], ["Mo", 0.6852, 0.6739, 0.0556], ["S", 0.3507, 0.3398, 0.9924], ["S", 0.3501, 0.3411, 0.1186], ["Mo", 0.8504, 0.007, 0.056], ["S", 0.5181, 0.6744, 0.9925], ["S", 0.5187, 0.6745, 0.1175], ["Mo", 0.6835, 0.1744, 0.0559], ["S", 0.3501, 0.8417, 0.9938], ["S", 0.3515, 0.8408, 0.1185], ["Mo", 0.8494, 0.5068, 0.0562], ["S", 0.5169, 0.1744, 0.9931], ["S", 0.5173, 0.1746, 0.1192], ["Mo", 0.0163, 0.8407, 0.0564], ["S", 0.6836, 0.5067, 0.993], ["S", 0.6836, 0.5075, 0.1192], ["Mo", 0.0154, 0.3393, 0.0559], ["S", 0.6853, 0.0088, 0.9929], ["S", 0.6839, 0.0082, 0.1188], ["Mg", 0.2473, 0.6177, 0.6365], ["Mg", 0.3035, 0.8425, 0.8485], ["O", 0.8774, 0.3656, 0.453], ["O", 0.674, 0.9655, 0.604], ["Mg", 0.6717, 0.5122, 0.6494], ["Mg", 0.7219, 0.9568, 0.3169], ["O", 0.7438, 0.6059, 0.4231], ["O", 0.1995, 0.6666, 0.3021], ["O", 0.4186, 0.1822, 0.3143], ["O", 0.0578, 0.4731, 0.61], ["O", 0.313, 0.648, 0.4175], ["O", 0.6512, 0.6419, 0.5982], ["O", 0.5169, 0.0108, 0.6856], ["O", 0.0169, 0.4483, 0.7223], ["O", 0.3785, 0.1965, 0.7222], ["Mg", 0.0648, 0.7507, 0.7263], ["O", 0.3638, 0.671, 0.7039], ["O", 0.6008, 0.8731, 0.7654], ["Mg", 0.4869, 0.9502, 0.613], ["O", 0.3867, 0.5588, 0.804], ["O", 0.5331, 0.7637, 0.3271], ["O", 0.5977, 0.7795, 0.4308], ["O", 0.9309, 0.1641, 0.6579], ["Hf", 0.469, 0.8381, 0.3908], ["Mg", 0.5997, 0.3142, 0.5684], ["Mg", 0.258, 0.0057, 0.348], ["Mg", 0.052, 0.7847, 0.5967], ["Mg", 0.7012, 0.4478, 0.2945], ["O", 0.0574, 0.3927, 0.8218], ["Mg", 0.7138, 0.0393, 0.6972], ["O", 0.7055, 0.6929, 0.7852], ["Mg", 0.0951, 0.2407, 0.7918], ["O", 0.2265, 0.853, 0.2307], ["Mg", 0.994, 0.0056, 0.3294], ["Mg", 0.5584, 0.1834, 0.7298], ["O", 0.2317, 0.3534, 0.7355], ["Mg", 0.4573, 0.4844, 0.5675], ["Hf", 0.7628, 0.8464, 0.6031], ["O", 0.9568, 0.0657, 0.7637], ["O", 0.3921, 0.9318, 0.3402], ["O", 0.2334, 0.2007, 0.8243], ["Hf", 0.0819, 0.7808, 0.4748], ["Mg", 0.719, 0.1105, 0.5511], ["Mg", 0.3894, 0.8533, 0.7333], ["Mg", 0.8927, 0.281, 0.282], ["O", 0.714, 0.2792, 0.2699], ["Mg", 0.9146, 0.735, 0.3682], ["O", 0.1855, 0.667, 0.8877], ["O", 0.1839, 0.1524, 0.3638], ["O", 0.488, 0.3559, 0.6169], ["Hf", 0.799, 0.916, 0.447], ["Hf", 0.5979, 0.401, 0.4352], ["Hf", 0.5694, 0.1392, 0.3184], ["O", 0.7877, 0.4418, 0.5996], ["O", 0.4246, 0.8949, 0.4705], ["O", 0.6785, 0.3249, 0.3727], ["Hf", 0.0034, 0.0321, 0.6871], ["O", 0.5381, 0.5106, 0.7083], ["O", 0.3697, 0.6493, 0.2296], ["O", 0.7616, 0.0747, 0.4778], ["Mg", 0.4514, 0.5863, 0.2851], ["O", 0.8718, 0.5153, 0.8073], ["O", 0.9053, 0.2808, 0.5505], ["O", 0.023, 0.3772, 0.2243], ["O", 0.5966, 0.447, 0.5138], ["O", 0.0328, 0.6647, 0.4085], ["O", 0.1707, 0.1696, 0.6376], ["Mg", 0.8844, 0.4655, 0.3795], ["O", 0.5803, 0.9898, 0.2614], ["O", 0.7221, 0.1589, 0.7647], ["Hf", 0.3382, 0.7046, 0.5097], ["O", 0.281, 0.4384, 0.6189], ["O", 0.4961, 0.9227, 0.8763], ["O", 0.0675, 0.8808, 0.3233], ["Mg", 0.368, 0.8201, 0.2671], ["O", 0.1755, 0.9208, 0.8491], ["Hf", 0.9684, 0.2524, 0.4752], ["Mg", 0.1496, 0.0724, 0.567], ["O", 0.5508, 0.2037, 0.4607], ["Mg", 0.3773, 0.3302, 0.3321], ["O", 0.8848, 0.5881, 0.3147], ["O", 0.199, 0.723, 0.7767], ["O", 0.2954, 0.1758, 0.5067], ["Mg", 0.1821, 0.5056, 0.2653], ["Mg", 0.7913, 0.8886, 0.7717], ["O", 0.439, 0.407, 0.4068], ["Mg", 0.0583, 0.5927, 0.8301], ["O", 0.6501, 0.0448, 0.3725], ["Hf", 0.3858, 0.0526, 0.4989], ["Mg", 0.0699, 0.7315, 0.2808], ["O", 0.721, 0.3756, 0.7086], ["O", 0.3883, 0.5575, 0.5118], ["O", 0.0601, 0.1755, 0.5333], ["O", 0.9757, 0.9139, 0.6123], ["O", 0.7752, 0.836, 0.5217], ["O", 0.005, 0.3996, 0.3465], ["O", 0.1054, 0.7004, 0.6546], ["O", 0.9335, 0.6744, 0.5315], ["O", 0.5352, 0.1096, 0.562], ["O", 0.1107, 0.9463, 0.729], ["Hf", 0.7176, 0.5175, 0.7678], ["O", 0.789, 0.8889, 0.6877], ["Mg", 0.094, 0.2832, 0.3539], ["Mg", 0.9429, 0.4848, 0.5413], ["O", 0.9913, 0.9067, 0.4553], ["O", 0.9576, 0.1054, 0.419], ["Mg", 0.3409, 0.4904, 0.439], ["O", 0.812, 0.8539, 0.3626], ["O", 0.5706, 0.5158, 0.3093], ["O", 0.5582, 0.3686, 0.8045], ["O", 0.1983, 0.9163, 0.5441], ["Mg", 0.5938, 0.0169, 0.8123], ["O", 0.2436, 0.9836, 0.4331], ["O", 0.3675, 0.7653, 0.5852], ["Mg", 0.2101, 0.5265, 0.7548], ["O", 0.2708, 0.4228, 0.3107], ["O", 0.1364, 0.6322, 0.5064], ["Mg", 0.7458, 0.6429, 0.5161], ["Hf", 0.9229, 0.4957, 0.665], ["Hf", 0.3482, 0.3326, 0.6762], ["Mg", 0.8658, 0.3464, 0.7739], ["O", 0.1587, 0.3292, 0.4379], ["Mg", 0.6325, 0.6678, 0.3699], ["Mg", 0.1503, 0.5921, 0.3723], ["O", 0.4124, 0.0058, 0.7879], ["O", 0.8639, 0.6353, 0.6974], ["Hf", 0.5185, 0.6636, 0.7487], ["Hf", 0.0669, 0.2926, 0.6031], ["Hf", 0.1521, 0.1189, 0.4439], ["O", 0.9151, 0.1182, 0.3032], ["Mg", 0.3914, 0.3816, 0.8059], ["Mg", 0.7027, 0.1868, 0.4291], ["Hf", 0.2613, 0.0627, 0.7834], ["H", 0.3934, 0.6504, 0.192], ["H", 0.6191, 0.035, 0.2272], ["H", 0.2345, 0.926, 0.2073], ["H", 0.0296, 0.321, 0.1961], ["H", 0.1651, 0.6635, 0.9254], ["H", 0.0817, 0.3987, 0.8598], ["H", 0.5169, 0.8749, 0.904], ["H", 0.1432, 0.9476, 0.8805]]}, "structure_after_r2scan": {"lattice_angstrom": [[11.0, 0.0, 0.0], [-5.5, 9.526, 0.0], [0.0, 0.0, 24.689]], "sites_fractional": [["Mo", 0.1962, 0.68, 0.0486], ["S", 0.8627, 0.3463, 0.9852], ["S", 0.862, 0.3461, 0.1123], ["Mo", 0.3633, 0.0129, 0.0484], ["S", 0.0292, 0.6797, 0.9855], ["S", 0.03, 0.6789, 0.1124], ["Mo", 0.197, 0.1805, 0.049], ["S", 0.864, 0.8471, 0.986], ["S", 0.8631, 0.8449, 0.1126], ["Mo", 0.3633, 0.513, 0.048], ["S", 0.0293, 0.1791, 0.986], ["S", 0.0307, 0.1805, 0.1127], ["Mo", 0.5292, 0.8469, 0.0477], ["S", 0.1949, 0.5115, 0.9856], ["S", 0.1963, 0.5128, 0.1114], ["Mo", 0.5296, 0.3461, 0.0486], ["S", 0.1962, 0.0136, 0.9858], ["S", 0.1975, 0.0135, 0.1121], ["Mo", 0.697, 0.6796, 0.0486], ["S", 0.363, 0.3459, 0.9851], ["S", 0.3639, 0.3476, 0.112], ["Mo", 0.8641, 0.0129, 0.0499], ["S", 0.5306, 0.68, 0.9849], ["S", 0.5299, 0.6804, 0.111], ["Mo", 0.6964, 0.1803, 0.0487], ["S", 0.3608, 0.8462, 0.9844], ["S", 0.3635, 0.8466, 0.1117], ["Mo", 0.863, 0.5126, 0.0488], ["S", 0.53, 0.1797, 0.9851], ["S", 0.5294, 0.1795, 0.112], ["Mo", 0.0301, 0.8461, 0.0492], ["S", 0.6967, 0.5128, 0.9854], ["S", 0.6962, 0.5126, 0.112], ["Mo", 0.0284, 0.3457, 0.049], ["S", 0.7004, 0.0149, 0.9868], ["S", 0.6951, 0.0126, 0.1122], ["Mg", 0.2417, 0.6143, 0.6433], ["Mg", 0.3513, 0.8792, 0.868], ["O", 0.8715, 0.3676, 0.4521], ["O", 0.6735, 0.9772, 0.6085], ["Mg", 0.6635, 0.5057, 0.6536], ["Mg", 0.7134, 0.9559, 0.3192], ["O", 0.7393, 0.6024, 0.4182], ["O", 0.1931, 0.6659, 0.304], ["O", 0.4089, 0.18, 0.3143], ["O", 0.0574, 0.4718, 0.6109], ["O", 0.3067, 0.649, 0.4205], ["O", 0.6508, 0.6462, 0.6042], ["O", 0.5143, 0.009, 0.6934], ["O", 0.0192, 0.4534, 0.7236], ["O", 0.3808, 0.1935, 0.732], ["Mg", 0.0554, 0.7725, 0.7121], ["O", 0.338, 0.644, 0.7179], ["O", 0.5723, 0.8415, 0.7777], ["Mg", 0.4814, 0.9541, 0.6188], ["O", 0.3589, 0.4816, 0.8042], ["O", 0.5221, 0.7625, 0.3289], ["O", 0.5913, 0.7786, 0.4331], ["O", 0.928, 0.181, 0.6576], ["Hf", 0.4619, 0.8383, 0.3942], ["Mg", 0.595, 0.3165, 0.567], ["Mg", 0.2501, 0.0069, 0.3508], ["Mg", 0.0395, 0.7848, 0.5934], ["Mg", 0.6907, 0.4458, 0.2962], ["O", 0.0567, 0.3556, 0.8229], ["Mg", 0.7216, 0.0625, 0.6915], ["O", 0.6939, 0.677, 0.7884], ["Mg", 0.0984, 0.2026, 0.8085], ["O", 0.2202, 0.8462, 0.2277], ["Mg", 0.9863, 0.0067, 0.332], ["Mg", 0.5705, 0.1962, 0.7412], ["O", 0.1725, 0.2733, 0.7316], ["Mg", 0.4515, 0.4886, 0.5726], ["Hf", 0.7615, 0.8542, 0.6088], ["O", 0.9406, 0.0472, 0.7764], ["O", 0.383, 0.9302, 0.3428], ["O", 0.2405, 0.1571, 0.8295], ["Hf", 0.0764, 0.784, 0.4739], ["Mg", 0.7124, 0.1133, 0.5525], ["Mg", 0.3965, 0.8471, 0.7414], ["Mg", 0.8836, 0.28, 0.2819], ["O", 0.7033, 0.2761, 0.2702], ["Mg", 0.9048, 0.7333, 0.3669], ["O", 0.2262, 0.6713, 0.8683], ["O", 0.1771, 0.1535, 0.3659], ["O", 0.4812, 0.3495, 0.6185], ["Hf", 0.7917, 0.9164, 0.4502], ["Hf", 0.593, 0.4074, 0.4377], ["Hf", 0.56, 0.138, 0.3201], ["O", 0.7841, 0.4436, 0.5994], ["O", 0.4183, 0.8963, 0.4736], ["O", 0.6656, 0.3211, 0.374], ["Hf", 0.0075, 0.0658, 0.697], ["O", 0.517, 0.494, 0.7112], ["O", 0.3586, 0.6457, 0.2299], ["O", 0.7533, 0.0754, 0.4791], ["Mg", 0.4403, 0.5854, 0.2869], ["O", 0.8989, 0.5358, 0.8106], ["O", 0.9025, 0.2836, 0.5503], ["O", 0.0154, 0.3755, 0.2223], ["O", 0.5884, 0.4567, 0.5159], ["O", 0.0271, 0.6667, 0.408], ["O", 0.165, 0.1694, 0.6345], ["Mg", 0.8755, 0.4663, 0.3797], ["O", 0.5705, 0.9871, 0.263], ["O", 0.7362, 0.1661, 0.7653], ["Hf", 0.332, 0.7085, 0.5152], ["O", 0.2797, 0.4393, 0.6271], ["O", 0.5478, 0.9463, 0.8862], ["O", 0.0615, 0.8824, 0.3231], ["Mg", 0.3618, 0.818, 0.2703], ["O", 0.1696, 0.8898, 0.8591], ["Hf", 0.96, 0.2528, 0.4749], ["Mg", 0.1352, 0.066, 0.567], ["O", 0.5516, 0.2138, 0.4678], ["Mg", 0.3692, 0.3294, 0.3338], ["O", 0.8776, 0.5869, 0.313], ["O", 0.1976, 0.7998, 0.766], ["O", 0.2903, 0.1786, 0.5082], ["Mg", 0.1681, 0.5012, 0.2685], ["Mg", 0.7704, 0.8731, 0.7702], ["O", 0.4337, 0.4116, 0.4084], ["Mg", 0.0827, 0.688, 0.8276], ["O", 0.6418, 0.045, 0.3745], ["Hf", 0.3799, 0.0551, 0.5015], ["Mg", 0.0659, 0.7321, 0.2826], ["O", 0.7211, 0.3792, 0.7077], ["O", 0.3734, 0.555, 0.5173], ["O", 0.0543, 0.1746, 0.5308], ["O", 0.9675, 0.9152, 0.6142], ["O", 0.7664, 0.8404, 0.526], ["O", 0.9983, 0.4011, 0.3447], ["O", 0.0892, 0.695, 0.649], ["O", 0.9253, 0.6753, 0.5296], ["O", 0.5259, 0.1083, 0.5657], ["O", 0.106, 0.9629, 0.7239], ["Hf", 0.7375, 0.5214, 0.7704], ["O", 0.7892, 0.9117, 0.6917], ["Mg", 0.0862, 0.2834, 0.3553], ["Mg", 0.9407, 0.4889, 0.5416], ["O", 0.9853, 0.9099, 0.4578], ["O", 0.949, 0.1047, 0.4191], ["Mg", 0.3338, 0.4913, 0.4435], ["O", 0.8041, 0.8544, 0.3639], ["O", 0.5607, 0.5151, 0.3091], ["O", 0.5898, 0.3523, 0.8042], ["O", 0.1921, 0.9172, 0.5446], ["Mg", 0.6162, 0.0206, 0.8136], ["O", 0.2388, 0.9864, 0.4347], ["O", 0.3643, 0.7645, 0.5917], ["Mg", 0.1854, 0.4576, 0.7537], ["O", 0.2608, 0.4197, 0.3108], ["O", 0.1321, 0.6381, 0.5084], ["Mg", 0.7379, 0.6471, 0.5269], ["Hf", 0.9195, 0.4921, 0.6653], ["Hf", 0.3393, 0.3144, 0.6764], ["Mg", 0.8907, 0.352, 0.7831], ["O", 0.1506, 0.3321, 0.4378], ["Mg", 0.6242, 0.6669, 0.371], ["Mg", 0.1438, 0.5907, 0.3748], ["O", 0.433, 0.0106, 0.8018], ["O", 0.8559, 0.6352, 0.6995], ["Hf", 0.4942, 0.6301, 0.7595], ["Hf", 0.0668, 0.2948, 0.6017], ["Hf", 0.1451, 0.1223, 0.4464], ["O", 0.9059, 0.1169, 0.3028], ["Mg", 0.4056, 0.3275, 0.8022], ["Mg", 0.6933, 0.1887, 0.4308], ["Hf", 0.257, 0.0203, 0.7812], ["H", 0.3833, 0.6483, 0.1926], ["H", 0.6123, 0.0364, 0.2298], ["H", 0.2322, 0.9332, 0.2143], ["H", 0.031, 0.3129, 0.2002], ["H", 0.2109, 0.6266, 0.9032], ["H", 0.1041, 0.4228, 0.8514], ["H", 0.5746, 0.8817, 0.9003], ["H", 0.145, 0.9434, 0.8831]]}, "definitions": "The barrier for holes is the channel's valence edge less the insulator's, and that for electrons is the insulator's conduction edge less the channel's. By our own rule, the glass's valence edge passes over one filled level for every 20 anions, which in oxides usually puts it 0.2 to 0.7 eV under the highest, and with nitrogen can put it further. Its conduction edge passes over up to as many empty levels that are spread over fewer than ten atoms.", "run_times": ["r²SCAN and HSE06 on the channel in our DFT code, 2 runs (3 to 12 atoms): 8 to 30 s each on 16 vCPUs (AMD EPYC, Intel Xeon).", "melt, quench and vibrations of the glass with PET-MAD, 6 runs (115 atoms): 2,476 to 5,601 s each on 4 vCPUs (AMD EPYC).", "r²SCAN relaxation of the glass in our DFT code, 6 runs (115 atoms): 113 to 581 s each on 16 vCPUs (AMD EPYC, Intel Xeon).", "levels of the glass in our DFT code, once with HSE06 and twice with dielectric-dependent PBE0, 6 runs (115 atoms): 352 to 670 s each on 16 vCPUs (AMD EPYC, Intel Xeon).", "melt and quench of the film with PET-MAD, 16 runs (141 atoms): 2,370 to 2,700 s each on 4 vCPUs (AMD EPYC).", "relaxation of the sheet on the film with PET-MAD and D3, 16 runs (177 atoms): 572 to 743 s each on 4 vCPUs (AMD EPYC).", "r²SCAN+rVV10 relaxation of the stack in our DFT code, 16 runs (177 atoms): 87 to 175 s each on 16 vCPUs (AMD EPYC, Intel Xeon)."]}